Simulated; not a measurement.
{"formula": "CdC2O4·3H2O", "space_group": "P-1", "property": "dielectric response", "method": {"name": "r²SCAN perturbation theory for the field, and r²SCAN+rVV10 finite displacements for the vibrations, at 0 K", "program": "dft"}, "notes": ["Harmonic stretches of bonds to H lie several per cent above the real ones.", "Any group that turns in the real crystal, and would add to the static permittivity, is held here in one orientation.", "The indices and the reflectance, at normal incidence, hold well below the gap and above the vibrations, and the polarisability is by Clausius and Mossotti's relation. A single permittivity is a mean over directions, and the single index and the reflectance follow from the mean electronic permittivity. The principal indices are listed lowest first, and the birefringence is their spread.", "Tensors have x along a and y in the plane of a and b, and a Born tensor is that of the atom at its site's listed position, with a row for each direction of the field. An element's sites are numbered in the structure's order.", "The listed frequencies are harmonic, at Γ and transverse, with each degenerate set given once. Stability away from Γ wasn't calculated.", "The remaining notes are on the crystal's structure and ground state.", "The gap in r²SCAN+rVV10 is typically 20 to 30% too narrow, by our tests."], "values": {"static_permittivity": 4.94, "electronic_permittivity": 2.51, "ionic_permittivity": 2.44, "refractive_index": 1.58, "principal_refractive_indices": [1.561, 1.578, 1.609], "birefringence": 0.048, "reflectance_below_the_gap": 0.051, "electronic_polarisability_Å3_per_formula_unit": 11.9, "static_permittivity_tensor": [[4.77, 0.02, 0.19], [0.02, 4.68, -0.27], [0.19, -0.27, 5.39]], "electronic_permittivity_tensor": [[2.53, -0.02, 0.05], [-0.02, 2.45, -0.04], [0.05, -0.04, 2.53]], "born_charges_e": [{"site": "Cd", "mean": 2.47, "tensor": [[2.64, 0.08, -0.05], [0.21, 2.3, 0.14], [-0.14, 0.12, 2.48]]}, {"site": "H1", "mean": 0.47, "tensor": [[0.42, 0.01, -0.02], [0.17, 0.45, -0.09], [-0.05, -0.12, 0.55]]}, {"site": "H2", "mean": 0.71, "tensor": [[0.43, -0.3, 0.05], [-0.42, 1.28, -0.44], [0.07, -0.33, 0.42]]}, {"site": "H3", "mean": 0.62, "tensor": [[0.78, -0.24, 0.31], [-0.34, 0.52, -0.22], [0.29, -0.21, 0.56]]}, {"site": "H4", "mean": 0.65, "tensor": [[0.75, -0.13, 0.4], [-0.28, 0.33, -0.25], [0.5, -0.18, 0.87]]}, {"site": "H5", "mean": 0.55, "tensor": [[0.32, 0, -0.1], [0.02, 0.51, 0.25], [-0.06, 0.3, 0.82]]}, {"site": "H6", "mean": 0.5, "tensor": [[0.78, -0.13, -0.01], [-0.12, 0.39, 0.05], [0.11, 0, 0.33]]}, {"site": "C1", "mean": 1.47, "tensor": [[0.72, 0.05, 0.47], [0.09, 1.73, 0.78], [0.53, 0.87, 1.96]]}, {"site": "C2", "mean": 1.49, "tensor": [[2.33, 0.57, -0.58], [0.35, 0.93, -0.5], [-0.66, -0.67, 1.22]]}, {"site": "O1", "mean": -1.39, "tensor": [[-1.09, 0.02, -0.41], [-0.15, -1.19, -0.49], [-0.56, -0.24, -1.9]]}, {"site": "O2", "mean": -1.38, "tensor": [[-0.72, 0.05, -0.23], [0.28, -2.06, -0.19], [-0.19, -0.7, -1.35]]}, {"site": "O3", "mean": -1.05, "tensor": [[-1.04, 0.16, -0.15], [0.09, -1.21, -0.04], [-0.12, 0.07, -0.9]]}, {"site": "O4", "mean": -1.46, "tensor": [[-2.5, -0.08, -0.02], [-0.22, -0.74, 0.2], [0.37, 0.31, -1.13]]}, {"site": "O5", "mean": -1.28, "tensor": [[-1.17, 0.17, -0.05], [0.25, -1.3, 0.3], [-0.18, 0.12, -1.37]]}, {"site": "O6", "mean": -1.04, "tensor": [[-1.08, 0.2, 0.01], [0.17, -0.96, -0.03], [-0.11, -0.04, -1.07]]}, {"site": "O7", "mean": -1.34, "tensor": [[-1.56, -0.43, 0.4], [-0.08, -0.98, 0.53], [0.2, 0.7, -1.48]]}], "infrared_active_frequencies_cm-1": [86, 91, 102, 118, 131, 140, 154, 168, 180, 191, 197, 237, 243, 265, 288, 301, 330, 394, 422, 446, 485, 499, 562, 571, 664, 686, 737, 758, 793, 879, 931, 996, 1348, 1350, 1575, 1625, 1641, 1643, 1699, 3214, 3253, 3284, 3451, 3622, 3668], "permittivity_that_each_adds": [0.22, 0.07, 0.08, 0.12, 0.08, 0.05, 0.14, 0.1, 0.15, 0.03, 0.06, 0.13, 0.16, 0.1, 0.03, 0.14, 0.07, 0.05, 0.03, 0.0, 0.04, 0.03, 0.01, 0.04, 0.01, 0.08, 0.07, 0.03, 0.03, 0.03, 0.01, 0.01, 0.02, 0.01, 0.03, 0.03, 0.04, 0.01, 0.01, 0.01, 0.04, 0.01, 0.01, 0.01, 0.0], "other_optical_frequencies_cm-1": [74, 84, 100, 106, 110, 123, 131, 141, 154, 163, 212, 225, 236, 255, 261, 290, 308, 350, 504, 513, 535, 554, 590, 599, 619, 672, 690, 777, 849, 852, 870, 899, 944, 952, 985, 1469, 1474, 1598, 1619, 1653, 1671, 1703, 3220, 3249, 3294, 3449, 3623, 3666], "highest_polar_longitudinal_frequency_cm-1": 3674}, "structure": {"cell": {"a": 5.98, "b": 6.501, "c": 8.352, "alpha": 74.53, "beta": 73.57, "gamma": 80.72}, "sites": [["Cd", "2i", 0.0497, 0.2978, 0.2049], ["H", "2i", 0.0379, 0.8887, 0.1445], ["H", "2i", 0.2405, 1.0093, 0.5678], ["H", "2i", 0.2815, 0.9023, 0.1683], ["H", "2i", 0.3969, 0.8386, 0.6808], ["H", "2i", 0.388, 0.7619, 0.4148], ["H", "2i", 0.3986, 0.3041, 0.722], ["C", "2i", 0.0592, 0.3961, 0.5486], ["C", "2i", 0.4325, 0.584, 0.9414], ["O", "2i", 0.0875, 0.3937, 0.6928], ["O", "2i", 0.1183, 0.2423, 0.4771], ["O", "2i", 0.1581, -0.0133, 0.1135], ["O", "2i", 0.2215, 0.5566, 0.9622], ["O", "2i", 0.2868, 0.8551, 0.6087], ["O", "2i", 0.4318, 0.7231, 0.3034], ["O", "2i", 0.459, 0.2673, 0.1641]], "relaxed_in": "r²SCAN+rVV10", "starting_structure": "a measured one from the Crystallography Open Database"}, "ground_state": {"method": "r²SCAN+rVV10", "program": "dft", "energy_above_hull_meV_per_atom": 37, "magnetic_order": "none"}, "notes_on_the_results": {"notes": ["Light that passes straight through the layers has indices of 1.574 and 1.601, which differ by 0.027.", "For a field straight across the layers the static permittivity is 4.84. Of the 2.44 that the ions add to the mean permittivity, 0.22 comes from the vibration at 86 cm⁻¹ (kinetic energy 74% O and 16% Cd). The polar vibrations' mean frequency, weighted by what each adds and taken over inverse squares, is 165 cm⁻¹.", "The lowest optical vibration's kinetic energy is 77% O and 14% Cd, and the highest one's 94% H.", "The structure's symmetry forbids piezoelectricity."], "on_the_method": {"known_error": "In our tests against measurements, in r²SCAN, electronic permittivities of main-group and closed-shell compounds were typically 4% too high (65 crystals), and static ones under 20 were 4% off (85, mostly measured at room temperature), but no tested crystal was molecular or hydrogen-bonded."}}, "run_times": {"this_property": ["r²SCAN+rVV10 finite-difference Γ-point phonons with their ground state (32 atoms, 40 k-points): 12 min on 16 vCPUs (Intel Xeon).", "r²SCAN DFPT permittivity and Born charges with their ground state (32 atoms, 40 k-points, further k-points of its own for the field's response): 51 s on 16 vCPUs (Intel Xeon).", "Together these used 3.5 vCPU-hours."]}}